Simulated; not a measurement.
{"formula": "La2Pt5Ge", "space_group": "Cm", "property": "relaxed structure and formation energy", "method": {"name": "r²SCAN", "program": "our DFT code", "known_error": "On alloys and other crystals with few anions or none in our tests, it missed measured formation enthalpies by 0.05 eV per atom and volumes by 1.5% on average. Its competing phases and elements may have used any of our builds. Put on one zero, their energies agreed within 0.13 meV per atom in nine of ten, but about one magnetic run in fifty ended in another state."}, "notes": ["A learned potential took the relaxation's first steps, and DFT finished it. No distortion of lower symmetry was looked for, except any that an order of spins or orbitals brings, so the crystal may be unstable against one.", "The values with spin–orbit coupling rest on a further run, with no atom moved. All the others leave it out. In our tests on six compounds, our DFT code and VASP differed by 0.01 eV per atom on average in the coupling's effect on the formation energy.", "The hull is built from a list of measured and predicted phases of these elements, in the same method. Most of those were relaxed by a learned potential and then loosely by DFT, which in a few left the potential's cell as it was.", "In our tests the cohesive energies of 22 transition metals missed by 0.4 eV per atom on average, and a compound carries its elements' errors in proportion.", "The states at the Fermi level are averaged over about 0.1 eV.", "A label such as La1 counts that element's sites, in the structure's order.", "The formation energy is relative to double hcp La, fcc Pt and diamond Ge.", "Our list of phases has no other structure of this formula, so none was compared."], "values": {"formation_energy_eV_per_atom": -1.008, "energy_above_hull_meV_per_atom": 74, "cohesive_energy_eV_per_atom": 6.03, "band_gap_eV": 0.0, "states_at_fermi_level_per_eV_per_atom": 0.4, "unenhanced_sommerfeld_coefficient_mJ_per_K2_per_mol_of_atoms": 0.94, "density_g_per_cm3": 12.98, "volume_Å3_per_atom": 21.21, "magnetic_order": "none", "formation_energy_with_spin_orbit_eV_per_atom": -0.964, "band_gap_with_spin_orbit_eV": 0.0, "states_at_fermi_level_with_spin_orbit_per_eV_per_atom": 0.41, "dimensions_of_bonding": 3, "is_polar": true, "nearest_neighbours_Å": {"Pt–Ge": 2.45, "La–Pt": 2.94}, "neighbours": {"La1": "10 Pt at 2.95 to 3.54 Å, 3 Ge (1 at 3.58 and 2 at 3.59 Å) and 3 La (1 at 4.01 and 2 at 4.12 Å)", "La2": "10 Pt at 2.94 to 3.47 Å, 2 Ge at 3.35 Å and 3 La (1 at 4.01 and 2 at 4.12 Å) [1 more Ge at 3.84 Å]", "Pt1": "1 Ge at 2.45 Å, 6 Pt (2 at 2.74, 2 at 2.78 and 2 at 3.11 Å) and 4 La (2 at 2.94, 1 at 3.24 and 1 at 3.54 Å)", "Pt2": "1 Ge at 2.45 Å, 4 Pt at 2.74 to 2.90 Å and 4 La at 2.95 to 3.47 Å", "Pt3": "1 Ge at 2.50 Å, 5 Pt at 2.77 to 3.11 Å and 4 La at 3.00 to 3.36 Å", "Ge": "5 Pt (3 at 2.45 and 2 at 2.50 Å) and 5 La (2 at 3.35, 1 at 3.58 and 2 at 3.59 Å) [1 more La at 3.84 Å]"}, "lowest_mixture_of_other_formulas": [{"formula": "La7Pt16", "space_group": "I-42m", "share_of_atoms": 0.479, "formation_energy_eV_per_atom": -1.148, "structure_is_by_analogy": true}, {"formula": "LaPt3Ge", "space_group": "P4mm", "share_of_atoms": 0.417, "formation_energy_eV_per_atom": -1.016, "structure_is_by_analogy": true}, {"formula": "LaPt2Ge2", "space_group": "P2_1/c", "share_of_atoms": 0.104, "formation_energy_eV_per_atom": -1.045, "structure_is_from": "the Materials Project"}], "energy_above_that_mixture_meV_per_atom": 74}, "structure": {"cell": {"a": 10.317, "b": 5.655, "c": 6.782, "beta": 120.96}, "sites": [["La", "2a", 0, 0, 0], ["La", "2a", 0.4516, 0, 0.3985], ["Pt", "2a", 0.0135, 0, 0.5325], ["Pt", "4b", 0.2259, 0.2436, 0.9111], ["Pt", "4b", 0.2402, 0.2452, 0.5123], ["Ge", "2a", 0.7488, 0, 0.2181]], "relaxed_in": "r²SCAN", "before_relaxation": {"source": "a calculated one from the Alexandria database", "space_group": "Cm", "cell": {"a": 10.371, "b": 5.719, "c": 6.808, "beta": 121.19}, "sites": [["La", "2a", 0, 0, 0], ["La", "2a", 0.4531, 0, 0.3999], ["Pt", "2a", 0.014, 0, 0.5325], ["Pt", "4b", 0.2272, 0.2422, 0.9127], ["Pt", "4b", 0.2405, 0.2443, 0.5107], ["Ge", "2a", 0.7482, 0, 0.2167]]}}, "notes_on_the_results": {"notes": ["No lower state came from starting with parallel spins."]}, "run_times": {"relaxation_and_ground_state": ["The learned potential PET-MAD, first guess at the structure, which DFT may not use (8 atoms): 16 s on 4 vCPUs (AMD EPYC).", "Our DFT code, r²SCAN single point, 4 runs (8 atoms): from 22 s (60 k-points, spin-polarised) to 83 s (192 k-points, spin-polarised, light settings) on 4 vCPUs, summing to 3.5 min.", "Our DFT code, r²SCAN single point (8 atoms, 567 k-points): 17 s on 16 vCPUs (AMD EPYC).", "Our DFT code, r²SCAN relaxation (8 atoms, 240 k-points, 6 steps): 16 s on 16 vCPUs (AMD EPYC).", "Our DFT code, r²SCAN single point with band energies (8 atoms, 288 k-points, bands at 378 k-points): 29 s on 16 vCPUs (Intel Xeon).", "Our DFT code, r²SCAN single point with density of states (8 atoms, 5×5×5 k-mesh, 10×10×10 k-mesh for the density of states): 16 s on 16 vCPUs (AMD EPYC).", "Our DFT code, r²SCAN+SOC single point with density of states (8 atoms, 5×5×5 k-mesh, 10×10×10 k-mesh for the density of states): 49 s on 16 vCPUs (AMD EPYC).", "Together these used 49 vCPU-minutes."]}}